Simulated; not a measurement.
{"formula": "Ca3Au2Al9", "space_group": "Immm", "property": "relaxed structure and formation energy", "method": {"name": "r²SCAN", "program": "our DFT code", "known_error": "On alloys and other crystals with few anions or none in our tests, it missed measured formation enthalpies by 0.05 eV per atom and volumes by 1.5% on average. Its competing phases and elements may have used any of our builds. Put on one zero, their energies agreed within 0.13 meV per atom in nine of ten, but about one magnetic run in fifty ended in another state."}, "notes": ["The values with spin–orbit coupling rest on a further run, with no atom moved. All the others leave it out. In our tests on six compounds, our DFT code and VASP differed by 0.01 eV per atom on average in the coupling's effect on the formation energy.", "The hull is built from a list of measured and predicted phases of these elements, in the same method. Most of those were relaxed by a learned potential and then loosely by DFT, which in a few left the potential's cell as it was.", "In our tests the cohesive energies of 22 transition metals missed by 0.4 eV per atom on average, and a compound carries its elements' errors in proportion.", "The states at the Fermi level are averaged over about 0.1 eV.", "A label such as Ca1 counts that element's sites, in the structure's order.", "The formation energy is relative to fcc Ca, fcc Au and fcc Al.", "Our list of phases has no other structure of this formula, so none was compared."], "values": {"formation_energy_eV_per_atom": -0.405, "energy_above_hull_meV_per_atom": 66, "cohesive_energy_eV_per_atom": 3.65, "band_gap_eV": 0.0, "states_at_fermi_level_per_eV_per_atom": 0.34, "unenhanced_sommerfeld_coefficient_mJ_per_K2_per_mol_of_atoms": 0.8, "density_g_per_cm3": 4.52, "volume_Å3_per_atom": 19.85, "magnetic_order": "none", "formation_energy_with_spin_orbit_eV_per_atom": -0.416, "band_gap_with_spin_orbit_eV": 0.0, "states_at_fermi_level_with_spin_orbit_per_eV_per_atom": 0.34, "dimensions_of_bonding": 3, "is_polar": false, "nearest_neighbours_Å": {"Au–Al": 2.6, "Al–Al": 2.67, "Ca–Al": 3.14}, "neighbours": {"Ca1": "12 Al (8 at 3.27 and 4 at 3.31 Å), 4 Au at 3.66 Å and 2 Ca at 3.88 Å", "Ca2": "14 Al (10 at 3.14 to 3.24 and 4 at 3.63 to 3.77 Å), 2 Au at 3.22 Å and 1 Ca at 3.88 Å", "Au": "8 Al (2 at 2.60, 4 at 2.73 and 2 at 3.06 Å) and 4 Ca (2 at 3.22 and 2 at 3.66 Å)", "Al1": "4 Al at 2.76 Å, 4 Au at 3.06 Å and 4 Ca at 3.24 Å [cuboctahedron]", "Al2": "4 Al (2 at 2.69, 1 at 2.74 and 1 at 2.76 Å), 2 Au at 2.73 Å and 4 Ca (2 at 3.20, 1 at 3.31 and 1 at 3.63 Å) [1 more Al at 3.30 Å]", "Al3": "1 Au at 2.60 Å, 4 Al (1 at 2.67, 2 at 2.69 and 1 at 2.74 Å) and 4 Ca (2 at 3.14 and 2 at 3.27 Å)"}, "lowest_mixture_of_other_formulas": [{"formula": "CaAuAl3", "space_group": "I4mm", "share_of_atoms": 0.536, "formation_energy_eV_per_atom": -0.54, "structure_is_from": "the Materials Project"}, {"formula": "Ca2AuAl7", "space_group": "P4mm", "share_of_atoms": 0.357, "formation_energy_eV_per_atom": -0.399, "structure_is_by_analogy": true}, {"formula": "CaAl2", "space_group": "Fd-3m", "share_of_atoms": 0.107, "formation_energy_eV_per_atom": -0.363, "structure_is_from": "the Materials Project"}], "energy_above_that_mixture_meV_per_atom": 66}, "structure": {"cell": {"a": 4.347, "b": 10.173, "c": 12.567}, "sites": [["Ca", "2a", 0, 0, 0], ["Ca", "4i", 0, 0, 0.3086], ["Au", "4h", 0, 0.2111, 0.5], ["Al", "2d", 0.5, 0, 0.5], ["Al", "8l", 0, 0.2821, 0.1312], ["Al", "8l", 0, 0.3688, 0.3372]], "relaxed_in": "r²SCAN", "before_relaxation": {"source": "a calculated one from the Alexandria database", "space_group": "Immm", "cell": {"a": 4.42, "b": 10.019, "c": 12.648}, "sites": [["Ca", "2a", 0, 0, 0], ["Ca", "4i", 0, 0, 0.2993], ["Au", "4h", 0, 0.1923, 0.5], ["Al", "2d", 0.5, 0, 0.5], ["Al", "8l", 0, 0.2824, 0.138], ["Al", "8l", 0, 0.3672, 0.3433]]}}, "notes_on_the_results": {"notes": ["DFT reaches this structure both by itself and after a learned potential has taken the relaxation's first steps. No distortion of lower symmetry was looked for, except any that an order of spins or orbitals brings, so the crystal may be unstable against one.", "No moments survive from a start with parallel spins."]}, "run_times": {"relaxation_and_ground_state": ["The learned potential PET-MAD, first guess at the structure, which DFT may not use (14 atoms): 9 s on 4 vCPUs (AMD EPYC).", "Our DFT code, r²SCAN single point, 3 runs (14 atoms): from 10 s (135 k-points, light settings) to 15 s (40 k-points, spin-polarised) on 4 vCPUs (AMD EPYC), summing to 37 s.", "Our DFT code, r²SCAN single point, 2 runs (14 atoms): 6 s (135 k-points, spin-polarised, light settings) and 9 s (324 k-points) on 16 vCPUs (AMD EPYC).", "Our DFT code, r²SCAN relaxation, 3 runs (14 atoms): from 7 s (72 k-points, 4 steps) to 20 s (135 k-points, 7 steps) on 16 vCPUs, summing to 38 s.", "Our DFT code, r²SCAN single point with band energies (14 atoms, 160 k-points, bands at 135 k-points): 12 s on 16 vCPUs (AMD EPYC).", "Our DFT code, r²SCAN single point with density of states (14 atoms, 81 k-points, 648-point k-mesh for the density of states): 10 s on 16 vCPUs (Intel Xeon).", "Our DFT code, r²SCAN+SOC single point with density of states (14 atoms, 81 k-points, 648-point k-mesh for the density of states): 26 s on 16 vCPUs (AMD EPYC).", "Together these used 30 vCPU-minutes."]}}